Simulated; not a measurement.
{"step": "CF3C(O)CC(CF3)O* → CF2C(O)CC(CF3)O* + F*", "face": "Rh(211)", "about": "Part of a network of reactions for the thermal atomic layer deposition of Rh on itself. The slab was cut from the crystal at rev-vdW-DF2's lattice (a = 3.811 Å), and is 8.4 Å thick, with its lowest 50% of atoms held. It has (111) terraces three atoms wide, between (100) steps. In rev-vdW-DF2's tests of this slab with Cl, CO and an adatom, a finer k-mesh than the energies' moved an energy of adsorption by up to 0.02 eV (1.3%), a wider cell (where the site was the same) by 0.006 eV (0.4%), and more held layers by 0.03 eV (1.7%), where the percentages are of those energies' mean size. The clean slab has no moment in rev-vdW-DF2, but r²SCAN+rVV10 has a magnetic state that is 2 meV an atom lower, which isn't used.", "method": "Plane-wave PAW DFT in our DFT code. rev-vdW-DF2 made the structures and vibrations, from starts that learned potentials proposed, and r²SCAN+rVV10, optB88-vdW and RPBE are single points on those structures. optB88-vdW is close kin to rev-vdW-DF2, so their agreement shows little, and RPBE has no dispersion, so it binds large fragments too weakly. A star marks what is adsorbed. Each fragment is alone in its cell on a clean face, where a film that grows is crowded and rough. Energies are electronic, with no zero-point energy unless they say so. The slab is Rh120, with its lowest 60 atoms held, in a cell of 1.78 nm² by 25 Å, with a dipole correction. Its k-mesh is 2×2 shifted for structures and 2×2 shifted for energies, which are extrapolated from a Gaussian smearing of 0.2 eV. Each energy had a search for lower electronic states. rev-vdW-DF2's also tested for a magnet, and the other methods have spin only where it found one. Wavenumbers are with the slab held still, so by the reduced mass the stretch of a bond to one of its atoms is too low, by up to about half where that atom is much the lighter. Reactants and products are each at their lowest found, and apart, from runs that aren't among those timed here. Atoms count as bonded within 1.22 times the sum of their covalent radii plus 0.1 Å, and hollows of different stacking aren't told apart.", "search": "The learned potential PET-MAD began 18 scans and 40 guesses with the bonds half made, and refined the lowest, which it also tried at 24 other places. Another learned potential climbed from 32 copies of the lowest tops. DFT tried 4 of the lowest paths, and a lower one may exist. Moves between sites and conformers are taken to be faster than the step. One calculator jumped between all these structures, which is the likely cause of any warning on its trajectory's energy.", "known_errors": ["Against 15 barriers of small molecules on Ru, Rh, Ir and NiAl, derived from measurements (three are those of functionals that match molecular beams, one of them RPBE), the mean absolute error was 0.41 eV (46% of the mean size) in rev-vdW-DF2, 0.50 (55%) in r²SCAN+rVV10, 0.35 (39%) in optB88-vdW and 0.16 (18%) in RPBE. On average rev-vdW-DF2 put the 7 from the gas 0.56 eV (77%) too low, the 5 splittings on the surface 0.29 eV (31%) too low and the 3 recombinations 0.28 eV (22%) too high. In rev-vdW-DF2, 29 differences between them of over 0.2 eV (0.87 on average) were 58% off, and 86% had the right sign. So rev-vdW-DF2 missed our pass mark (0.2 eV and 25%, with differences under 50% off and 85% right in sign). RPBE met it. Trends between faces are barely tested. No measured case had a halogen, a precursor or a large ligand, or was on Mo or a silicide.", "A random 162 steps were searched again on PET-MAD alone, about three times as hard and from another seed. In rev-vdW-DF2 its top was over 0.1 eV lower (about 14% of a typical barrier) in 24, and that much higher in 11. Only 10 of the lower ones were converged saddles that lead to the products, and those were at most 0.5 eV lower.", "As a test of the program alone, VASP made r²SCAN+rVV10 single points on the same structures for 1099 steps of smaller fragments without spin. Its barriers differed from our DFT code's by a mean 0.004 eV (0.6% of their mean size), and by at most 0.03."], "outcome": "The top is a saddle that was converged on DFT's forces, with a negative curvature along its mode. DFT relaxations from its two sides gave the structures before and after it. Those could stop at 0.05 eV/Å, so either may be a shelf and no true minimum.", "top_above_the_reactants_eV": {"rev-vdW-DF2": 0.84, "r²SCAN+rVV10": 1.01, "optB88-vdW": 0.75, "RPBE": 0.85, "range": "0.26 eV, 30% of their mean size (0.26 eV without RPBE)"}, "reaction_energy_eV": {"rev-vdW-DF2": -0.87, "r²SCAN+rVV10": -0.89, "optB88-vdW": -0.95, "RPBE": -1.05, "range": "0.18 eV, 19% of their mean size (0.08 eV without RPBE)", "signs": "agree"}, "rates": {"about": "By transition-state theory, at kT/h over the highest in free energy of the top and the two sides, with no tunnelling, diffusion or count of equivalent paths. Where two fragments meet, a constant is per site, and is to be multiplied by both coverages. The adsorbate's atoms vibrate harmonically on a rigid slab, with imaginary modes and those under 50 cm⁻¹ raised to that, which understates the entropy of what is loosely bound.", "°C": [200, 300, 400], "forward": {"rev-vdW-DF2_zero_point_change_to_the_top_eV": -0.05, "rev-vdW-DF2_prefactor_over_the_top_at_300_°C_per_s": "1.5e+13", "log10_rate_constant_per_s": {"rev-vdW-DF2": [4.7, 6.2, 7.3], "r²SCAN+rVV10": [2.9, 4.8, 6.1], "optB88-vdW": [5.7, 7.0, 8.0], "RPBE": [4.5, 6.1, 7.2], "range": [2.8, 2.2, 1.9], "range_without_RPBE": [2.8, 2.2, 1.9]}}, "backward": {"rev-vdW-DF2_zero_point_change_to_the_top_eV": -0.01, "rev-vdW-DF2_prefactor_over_the_top_at_300_°C_per_s": "3.4e+12", "log10_rate_constant_per_s": {"rev-vdW-DF2": [-5.6, -2.5, -0.2], "r²SCAN+rVV10": [-7.6, -4.1, -1.6], "optB88-vdW": [-5.4, -2.3, -0.1], "RPBE": [-7.7, -4.2, -1.7], "range": [2.3, 1.9, 1.6], "range_without_RPBE": [2.2, 1.8, 1.5]}}}, "in_rev-vdW-DF2": {"apart": {"CF3C(O)CC(CF3)O*": "O to 2 Rh (×2); C to 1 Rh (×2); C to 2 Rh", "F*": "F to 2 Rh", "CF2C(O)CC(CF3)O*": "O to 1 Rh (×2); C to 2 Rh; C to 1 Rh (×2)"}, "along_the_path": {"before": {"eV_against_the_top_on_the_structures_mesh": -0.62, "parting_C10–F13_Å": 1.36, "bonded": "O to 1 Rh; C to 2 Rh; C to 1 Rh; O to 2 Rh"}, "top": {"eV_against_the_top_on_the_structures_mesh": 0.0, "parting_C10–F13_Å": 1.91, "bonded": "O to 1 Rh; C to 2 Rh; C to 1 Rh; O to 2 Rh; F to 1 Rh"}, "after": {"eV_against_the_top_on_the_structures_mesh": -1.08, "parting_C10–F13_Å": 2.76, "bonded": "O to 1 Rh; C to 2 Rh; C to 1 Rh (×2); O to 2 Rh; F to 2 Rh"}}, "at_the_top": {"bonds_to_the_slab_Å": {"O1–Rh(s)": [2.05], "C3–Rh(s)": [2.08, 2.13], "C4–Rh(s)": [2.25], "O5–Rh(s)": [2.08, 2.16], "F13–Rh(s)": [2.04]}, "own_bonds_Å": {"O1–C2": 1.29, "C2–C3": 1.47, "C3–C4": 1.48, "C4–O5": 1.37, "C4–C6": 1.54, "C6–F7": 1.36, "C6–F8": 1.36, "C6–F9": 1.35, "C2–C10": 1.44, "C10–F11": 1.3, "C10–F12": 1.31}, "bader_charge_e": -1.4, "bader_charges_e": {"O1": -1.0, "C2": 0.78, "C3": -0.19, "C4": 0.5, "O5": -0.97, "C6": 1.74, "F7": -0.64, "F8": -0.61, "F9": -0.64, "C10": 1.44, "F11": -0.61, "F12": -0.62, "F13": -0.58}, "work_function_eV": {"clean": 5.14, "with_it": 5.36}, "d_band_centre_of_the_bonded_atoms_when_clean_eV": -1.76, "largest_move_of_a_slab_atom_Å": 0.18, "wavenumbers_cm-1": "332i 51 61 67 73 79 111 155 164 169 185 202 222 273 280 344 367 384 451 476 488 501 561 573 577 628 656 674 746 847 995 1048 1063 1097 1146 1191 1285 1291 1358", "structure_Å": "O1 0.00 0.00 1.21; C2 -0.86 -0.91 1.51; C3 -1.07 -2.12 0.71; C4 -0.18 -3.27 0.99; O5 -0.66 -4.51 0.63; C6 0.50 -3.40 2.36; F7 1.19 -2.29 2.72; F8 -0.42 -3.63 3.33; F9 1.36 -4.44 2.39; C10 -1.67 -0.64 2.67; F11 -1.27 0.23 3.55; F12 -2.41 -1.59 3.19; F13 -3.10 0.43 1.99; Rh(s) 0.91 -0.06 -0.63; Rh(s) -0.96 -1.81 -1.35; Rh(s) -3.09 -2.32 0.05; Rh(s) 1.38 -2.77 -0.55; Rh(s) -0.39 -4.55 -1.43; Rh(s) -2.68 -4.96 0.03; Rh(s) -3.72 0.36 0.04"}}, "notes": ["Whatever has over nine atoms other than H is in a wider cell than the rest. Each energy is taken against its own cell's clean slab."], "run_times": ["a search for a fragment's poses with the learned potential PET-MAD (133 atoms): 1,286 s on 16 vCPUs (AMD EPYC).", "a search for a step's saddles with the learned potential PET-MAD (133 atoms): 1,810 s on 16 vCPUs (AMD EPYC).", "rev-vdW-DF2 search for a saddle and its ends in our DFT code, with the learned potential PET-MAD choosing the steps, 2 runs (133 atoms): 2,315 to 3,060 s each on 16 vCPUs (AMD EPYC).", "rev-vdW-DF2 relaxation of a slab in our DFT code (120 atoms): 124 s on 16 vCPUs (AMD EPYC).", "rev-vdW-DF2 single point on a slab in our DFT code, with a search for lower electronic states, 3 runs (120 to 133 atoms): 351 to 678 s each on 16 vCPUs (AMD EPYC, Intel Xeon).", "r²SCAN+rVV10 single point on a slab in our DFT code, with a search for lower electronic states, 2 runs (120 to 133 atoms): 295 to 455 s each on 16 vCPUs (AMD EPYC).", "optB88-vdW single point on a slab in our DFT code, with a search for lower electronic states, 2 runs (120 to 133 atoms): 85 to 127 s each on 16 vCPUs (AMD EPYC, Intel Xeon).", "RPBE single point on a slab in our DFT code, with a search for lower electronic states, 2 runs (120 to 133 atoms): 93 to 174 s each on 16 vCPUs (AMD EPYC, Intel Xeon).", "searches for saddles and their ends with a learned potential, and not DFT (133 atoms): 27 s on one shared H100.", "rev-vdW-DF2 force constants of an adsorbate by finite differences in our DFT code, 3 runs (133 atoms): 1,560 to 4,414 s each on 16 vCPUs (AMD EPYC, Intel Xeon)."]}